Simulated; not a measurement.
{"formula": "Nb2Ni3Se8", "space_group": "Pbam", "property": "spin–orbit splittings at the band edges", "method": {"name": "r²SCAN with spin–orbit coupling", "program": "dft", "known_error": "In our tests on 11 semiconductors with no atom heavier than tellurium, r²SCAN's split-off energies were typically 5% under the measured ones (in Carrier and Wei, arXiv:cond-mat/0403409), while its gaps are usually too narrow, and its spin splittings have had only one test against measurement (Sakano et al., arXiv:1205.3005)."}, "notes": ["The bands, and so the gap, were made self-consistent with spin–orbit coupling, with no atom moved.", "The crystal has an inversion, which with time reversal keeps every level twofold, so no band's spins are split.", "Coordinates of k are in the reciprocal axes of the conventional cell."], "caution": "The crystal's structure or ground state is in some doubt; see the notes after the results.", "structure": {"cell": {"a": 10.81, "b": 14.938, "c": 3.476}, "sites": [["Ni", "2a", 0, 0, 0], ["Ni", "4g", 0.1498, 0.2706, 0], ["Nb", "4h", 0.1888, 0.8746, 0.5], ["Se", "4g", 0.0133, 0.8441, 0], ["Se", "4g", 0.2145, 1.002, 0], ["Se", "4h", 0.0753, 0.3628, 0.5], ["Se", "4h", 0.2309, 0.7076, 0.5]], "relaxed_in": "r²SCAN", "starting_structure": "a guess, made by putting other elements into another crystal's structure, and relaxing or resizing it with learned potentials"}, "values": {"r²SCAN_gap_without_the_coupling_eV": 0.4, "r²SCAN_gap_with_the_coupling_eV": 0.39, "valence_top_at": "near k = (0.42, 0, 0.08)", "conduction_bottom_at": "Γ", "valence_spin_splitting_meV": 0, "valence_spin_splitting_coefficient_α_eV_Å": 0, "conduction_spin_splitting_meV": 0, "conduction_spin_splitting_coefficient_α_eV_Å": 0}, "ground_state": {"method": "r²SCAN", "program": "dft", "energy_above_hull_meV_per_atom": 0, "magnetic_order": "none"}, "notes_on_the_results": {"notes": ["Without the coupling, neither edge is a threefold level that lies clear of the other bands, so no split-off energy is given.", "The remaining notes are on the crystal's structure and ground state.", "In r²SCAN, a gap as narrow as this crystal's is often half the real one, or less."]}, "run_times": {"this_property": ["r²SCAN+SOC single point with band energies (26 atoms, 28 k-points, with a search for the band edges over many further k-points): 78 s on 16 vCPUs (Intel Xeon)."]}}